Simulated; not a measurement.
{"step": "SiH2N(C(CH3)(NCH3))(CH3)* → Me-amd* + SiH2*", "abbreviations": {"Me-amd": "N,N'-dimethylacetamidinate, C4H9N2"}, "face": "IrSi(011)", "about": "Part of a network of reactions for the thermal atomic layer deposition of IrSi on itself. The slab was cut from the crystal at rev-vdW-DF2's lattice (a = 5.556, b = 3.295, c = 6.265 Å), and is 7.4 Å thick, with its lowest 50% of atoms held and Si outermost. In rev-vdW-DF2 it had the lowest surface energy, by only 1 to 3%, of 38 endings of 9 low-index faces that aren't polar, each in its smallest cell, at chemical potentials midway between those of the film's equilibria with its two neighbouring solids. In rev-vdW-DF2's tests of this slab with Cl, CO and an adatom, a finer k-mesh than the energies' moved an energy of adsorption by up to 0.03 eV (1.6%), and more held layers by 0.07 eV (4.1%), where the percentages are of those energies' mean size.", "method": "Plane-wave PAW DFT in our DFT code. rev-vdW-DF2 made the structures and vibrations, from starts that learned potentials proposed, and r²SCAN+rVV10, optB88-vdW and RPBE are single points on those structures. optB88-vdW is close kin to rev-vdW-DF2, so their agreement shows little, and RPBE has no dispersion, so it binds large fragments too weakly. A star marks what is adsorbed. Each fragment is alone in its cell on a clean face, where a film that grows is crowded and rough. Energies are electronic, with no zero-point energy unless they say so. The slab is Ir48Si48, with its lowest 48 atoms held, in a cell of 1.57 nm² by 25 Å, with a dipole correction. Its k-mesh is 2×2 shifted for structures and 2×2 shifted for energies, which are extrapolated from a Gaussian smearing of 0.2 eV. Each energy had a search for lower electronic states. rev-vdW-DF2's also tested for a magnet, and the other methods have spin only where it found one. Wavenumbers are with the slab held still, so by the reduced mass the stretch of a bond to one of its atoms is too low, by up to about half where that atom is much the lighter. Reactants and products are each at their lowest found, and apart, from runs that aren't among those timed here. Atoms count as bonded within 1.22 times the sum of their covalent radii plus 0.1 Å, and hollows of different stacking aren't told apart.", "search": "The learned potential PET-MAD began 18 scans and 40 guesses with the bonds half made, and refined the lowest, which it also tried at 24 other places. Another learned potential climbed from 32 copies of the lowest tops. DFT tried 2 of the lowest paths, and a lower one may exist. Moves between sites and conformers are taken to be faster than the step. One calculator jumped between all these structures, which is the likely cause of any warning on its trajectory's energy.", "known_errors": ["Against 15 barriers of small molecules on Ru, Rh, Ir and NiAl, derived from measurements (three are those of functionals that match molecular beams, one of them RPBE), the mean absolute error was 0.41 eV (46% of the mean size) in rev-vdW-DF2, 0.50 (55%) in r²SCAN+rVV10, 0.35 (39%) in optB88-vdW and 0.16 (18%) in RPBE. On average rev-vdW-DF2 put the 7 from the gas 0.56 eV (77%) too low, the 5 splittings on the surface 0.29 eV (31%) too low and the 3 recombinations 0.28 eV (22%) too high. In rev-vdW-DF2, 29 differences between them of over 0.2 eV (0.87 on average) were 58% off, and 86% had the right sign. So rev-vdW-DF2 missed our pass mark (0.2 eV and 25%, with differences under 50% off and 85% right in sign). RPBE met it. Trends between faces are barely tested. No measured case had a halogen, a precursor or a large ligand, or was on Mo or a silicide.", "A random 162 steps were searched again on PET-MAD alone, about three times as hard and from another seed. In rev-vdW-DF2 its top was over 0.1 eV lower (about 14% of a typical barrier) in 24, and that much higher in 11. Only 10 of the lower ones were converged saddles that lead to the products, and those were at most 0.5 eV lower.", "As a test of the program alone, VASP made r²SCAN+rVV10 single points on the same structures for 1099 steps of smaller fragments without spin. Its barriers differed from our DFT code's by a mean 0.004 eV (0.6% of their mean size), and by at most 0.03."], "outcome": "The top is a saddle that was converged on DFT's forces, with a negative curvature along its mode. DFT relaxations from its two sides gave the structures before and after it. Those could stop at 0.05 eV/Å, so either may be a shelf and no true minimum.", "top_above_the_reactants_eV": {"rev-vdW-DF2": 0.52, "r²SCAN+rVV10": 0.5, "optB88-vdW": 0.62, "RPBE": 0.88, "range": "0.38 eV, 60% of their mean size (0.12 eV without RPBE)"}, "reaction_energy_eV": {"rev-vdW-DF2": -0.06, "r²SCAN+rVV10": -0.06, "optB88-vdW": -0.09, "RPBE": -0.21, "range": "0.15 eV, 143% of their mean size (0.03 eV without RPBE)", "signs": "agree"}, "rates": {"about": "By transition-state theory, at kT/h over the highest in free energy of the top and the two sides, with no tunnelling, diffusion or count of equivalent paths. Where two fragments meet, a constant is per site, and is to be multiplied by both coverages. The adsorbate's atoms vibrate harmonically on a rigid slab, with imaginary modes and those under 50 cm⁻¹ raised to that, which understates the entropy of what is loosely bound.", "°C": [200, 300, 400], "forward": {"rev-vdW-DF2_zero_point_change_to_the_top_eV": -0.06, "rev-vdW-DF2_prefactor_over_the_top_at_300_°C_per_s": "1.8e+12", "log10_rate_constant_per_s": {"rev-vdW-DF2": [7.3, 8.2, 8.9], "r²SCAN+rVV10": [7.5, 8.4, 9.0], "optB88-vdW": [6.2, 7.3, 8.1], "RPBE": [3.5, 5.1, 6.2], "range": [4.0, 3.3, 2.8], "range_without_RPBE": [1.3, 1.1, 0.9]}}, "backward": {"rev-vdW-DF2_zero_point_change_to_the_top_eV": -0.06, "rev-vdW-DF2_prefactor_over_the_top_at_300_°C_per_s": "5.1e+11", "log10_rate_constant_per_s": {"rev-vdW-DF2": [6.2, 7.1, 7.8], "r²SCAN+rVV10": [6.4, 7.3, 8.0], "optB88-vdW": [4.8, 6.0, 6.9], "RPBE": [0.7, 2.7, 4.0], "range": [5.7, 4.6, 4.0], "range_without_RPBE": [1.6, 1.3, 1.1]}}}, "in_rev-vdW-DF2": {"apart": {"SiH2N(C(CH3)(NCH3))(CH3)*": "N to 1 Si; Si to 2 Ir; H to 1 Ir", "Me-amd*": "N to 1 Si (×2)", "SiH2*": "Si to 2 Ir"}, "along_the_path": {"before": {"eV_against_the_top_on_the_structures_mesh": -0.39, "parting_N11–Si16_Å": 1.89, "bonded": "N to 1 Si (×2); C to 1 Ir; Si to 1 Ir and 1 Si"}, "top": {"eV_against_the_top_on_the_structures_mesh": 0.0, "parting_N11–Si16_Å": 2.69, "bonded": "N to 1 Si (×2); C to 1 Ir; Si to 2 Ir and 1 Si"}, "after": {"eV_against_the_top_on_the_structures_mesh": -0.03, "parting_N11–Si16_Å": 3.15, "bonded": "N to 1 Si (×2); C to 1 Ir; Si to 2 Ir"}}, "at_the_top": {"bonds_to_the_slab_Å": {"N5–Si(s)": [1.72], "C6–Ir(s)": [2.23], "N11–Si(s)": [1.78], "Si16–Ir(s)": [2.36, 2.46], "Si16–Si(s)": [2.9]}, "own_bonds_Å": {"C1–N5": 1.45, "N5–C6": 1.45, "C6–C7": 1.52, "C6–N11": 1.52, "N11–C12": 1.46, "Si16–H17": 1.5, "Si16–H18": 1.5}, "bader_charge_e": -0.76, "bader_charges_e": {"C1": 0.36, "N5": -1.43, "C6": 0.48, "C7": 0.02, "N11": -1.34, "C12": 0.33, "Si16": 2.0}, "work_function_eV": {"clean": 4.95, "with_it": 4.41}, "d_band_centre_of_the_bonded_atoms_when_clean_eV": -2.12, "largest_move_of_a_slab_atom_Å": 0.28, "wavenumbers_cm-1": "64i 82 103 137 139 167 187 211 232 244 263 300 335 346 374 402 487 500 575 591 639 698 730 847 911 1004 1044 1064 1087 1089 1093 1140 1174 1208 1340 1390 1398 1413 1419 1431 1434 1449 1452 2106 2127 2896 2899 2913 2945 2968 2987 3000 3003 3025", "structure_Å": "C1 0.00 0.00 2.95; H2 -0.92 -0.06 3.55; H3 0.25 1.06 2.82; H4 0.82 -0.48 3.51; N5 -0.18 -0.59 1.64; C6 -0.58 -1.98 1.47; C7 0.32 -2.94 2.23; H8 0.21 -2.80 3.32; H9 0.06 -3.99 1.99; H10 1.36 -2.76 1.95; N11 -2.05 -2.21 1.76; C12 -2.45 -2.93 2.96; H13 -2.05 -2.45 3.87; H14 -3.55 -2.92 3.02; H15 -2.12 -3.99 2.96; Si16 -3.47 0.00 1.18; H17 -4.34 -0.93 1.98; H18 -2.84 0.96 2.14; Si(s) -0.21 0.06 0.05; Ir(s) -0.46 -2.34 -0.72; Si(s) -2.68 -2.59 0.14; Ir(s) -2.49 -0.32 -0.94; Ir(s) -5.07 0.73 -0.55"}}, "run_times": ["a search for a fragment's poses with the learned potential PET-MAD (114 atoms): 915 s on 16 vCPUs (Intel Xeon).", "a search for a step's saddles with the learned potential PET-MAD (114 atoms): 1,331 s on 16 vCPUs (Intel Xeon).", "rev-vdW-DF2 search for a saddle and its ends in our DFT code, with the learned potential PET-MAD choosing the steps (114 atoms): 970 s on 16 vCPUs (Intel Xeon).", "rev-vdW-DF2 relaxation of a slab in our DFT code (96 atoms): 55 s on 16 vCPUs (AMD EPYC).", "rev-vdW-DF2 single point on a slab in our DFT code, with a search for lower electronic states, 3 runs (96 to 114 atoms): 29 to 421 s each on 16 vCPUs (AMD EPYC, Intel Xeon).", "r²SCAN+rVV10 single point on a slab in our DFT code, with a search for lower electronic states, 2 runs (96 to 114 atoms): 116 to 206 s each on 16 vCPUs (AMD EPYC).", "optB88-vdW single point on a slab in our DFT code, with a search for lower electronic states, 2 runs (96 to 114 atoms): 31 to 34 s each on 16 vCPUs (AMD EPYC).", "RPBE single point on a slab in our DFT code, with a search for lower electronic states, 2 runs (96 to 114 atoms): 21 to 55 s each on 16 vCPUs (AMD EPYC, Intel Xeon).", "searches for saddles and their ends with a learned potential, and not DFT (114 atoms): 39 s on one shared H100.", "rev-vdW-DF2 force constants of an adsorbate by finite differences in our DFT code, 3 runs (114 atoms): 1,021 to 1,415 s each on 16 vCPUs (Intel Xeon)."]}